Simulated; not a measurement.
{"formula": "Cs2NaTbF6", "space_group": "Fm-3m", "property": "relaxed structure and formation energy", "method": {"name": "r²SCAN", "program": "our DFT code", "known_error": "On compounds of trivalent lanthanides with 4f in the core in our tests, it missed measured volumes by 1.5% and five formation enthalpies by 0.1 eV per atom on average. Its competing phases and elements may have used any of our builds. Put on one zero, their energies agreed within 0.13 meV per atom in nine of ten, but about one magnetic run in fifty ended in another state."}, "notes": ["A learned potential took the relaxation's first steps, and DFT finished it. No distortion of lower symmetry was looked for, except any that an order of spins or orbitals brings, so the crystal may be unstable against one.", "The hull is built from a list of measured and predicted phases of these elements, in the same method. Most of those were relaxed by a learned potential and then loosely by DFT, which in a few left the potential's cell as it was.", "The formation energy is relative to bcc Cs, bcc Na, hcp Tb (taken without spin, though weak 5d moments would lower that metal by about 20 meV per atom in r²SCAN with 4f frozen) and F₂ molecules.", "Our list of phases has no other structure of this formula, so none was compared.", "The relaxed crystal is itself among the listed phases, one from the Materials Project.", "Tb is calculated as trivalent, with its 4f electrons held in the core, so their moment and levels are left out. Its PAW file is pslibrary's, regenerated with an added f projector that was set by agreement with VASP.", "The gap in r²SCAN is usually too narrow, unless a real 4f level lies inside it."], "structure": {"cell": {"a": 9.047}, "sites": [["Cs", "8c", 0.25, 0.25, 0.25], ["Na", "4a", 0, 0, 0], ["Tb", "4b", 0.5, 0.5, 0.5], ["F", "24e", 0.2579, 0, 0]], "relaxed_in": "r²SCAN", "before_relaxation": {"source": "a calculated one from the Materials Project", "space_group": "Fm-3m", "cell": {"a": 9.013}, "sites": [["Cs", "8c", 0.25, 0.25, 0.25], ["Na", "4a", 0, 0, 0], ["Tb", "4b", 0.5, 0.5, 0.5], ["F", "24e", 0.257, 0, 0]]}}, "values": {"formation_energy_eV_per_atom": -3.602, "energy_above_hull_meV_per_atom": 0, "band_gap_eV": 8.02, "gap_is_direct": true, "least_direct_gap_eV": 8.02, "density_g_per_cm3": 5.04, "volume_Å3_per_atom": 18.51, "magnetic_order_without_4f_moments": "none", "dimensions_of_bonding": 3, "is_polar": false, "nearest_neighbours_Å": {"Tb–F": 2.19, "Na–F": 2.33, "Cs–F": 3.2}, "neighbours": {"Cs": "12 F at 3.20 Å [CsF₁₂ cuboctahedron]", "Na": "6 F at 2.33 Å [NaF₆ octahedron]", "Tb": "6 F at 2.19 Å [TbF₆ octahedron]", "F": "1 Tb at 2.19 Å, 1 Na at 2.33 Å and 4 Cs at 3.20 Å"}, "shortest_distances_of_other_pairs_Å": {"Cs–Na": 3.92, "Cs–Tb": 3.92}, "lowest_mixture_of_other_formulas": [{"formula": "Cs2TbF5", "space_group": "Pnma", "share_of_atoms": 0.8, "formation_energy_eV_per_atom": -3.741, "structure_is_by_analogy": true}, {"formula": "NaF", "space_group": "Fm-3m", "share_of_atoms": 0.2, "formation_energy_eV_per_atom": -2.951, "structure_is_from": "the Materials Project"}], "energy_above_that_mixture_meV_per_atom": -19}, "notes_on_the_results": {"notes": ["Through its 6 F, Na shares corners with 6 Tb. Through its 6 F, Tb shares corners with 6 Na. That count leaves out Cs.", "Holding 4f in the core leaves false steps in formation energy from one lanthanide to the next. The energy above the hull mostly cancels these steps. A frozen 4f shell overstates the lanthanides' contraction. In our r²SCAN tests against measured cells, insulators' volumes were typically 2% too large with Pr or Nd and 1 to 2% too small with Dy to Tm, against 0.5% too large with Y, La or Lu. Tb's filled 4f level can really lie above the anions' bands, and narrow the gap greatly. Tb₂O₃'s measured optical gap is 3.8 eV (quoted by Gillen et al., arXiv:1208.0503), while in our test HSE06 gave 5.1 with Tb's 4f shell frozen.", "No moments survive from a start with parallel spins.", "The band gap is direct, at Γ."]}, "run_times": {"relaxation_and_ground_state": ["The learned potential PET-OMat, first guess at the structure, which DFT may not use (10 atoms): 7 s on 4 vCPUs (AMD EPYC).", "Our DFT code, r²SCAN single point, 2 runs (10 atoms): 5 s (4×4×4 k-mesh, spin-polarised) and 7 s (6×6×6 k-mesh) on 4 vCPUs.", "Our DFT code, r²SCAN relaxation (10 atoms, 4×4×4 k-mesh, 5 steps): 15 s on 4 vCPUs (Intel Xeon).", "Our DFT code, r²SCAN single point with band energies, 2 runs (10 atoms, 4×4×4 k-mesh): 7 s (bands at 32 k-points) and 8 s (bands at 2 k-points) on 4 vCPUs (Intel Xeon).", "Together these used 3.3 vCPU-minutes."]}}